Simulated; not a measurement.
{"formula": "Sn3N4", "space_group": "Fd-3m", "property": "a first look at the mean thermal expansion and, from orthorhombic up, each axis's", "method": {"name": "quasi-harmonic phonons in a learned potential, starting from the crystal as relaxed in r²SCAN", "program": "the learned potential PET-OMAD", "settings": {"potential": "PET-OMAD"}, "run_in": "PET-OMAD", "by_quantity": ["bulk modulus: PET-OMAD, Reuss's bound at 300 K, on a structure that the potential relaxed and DFT didn't", "Grüneisen parameter, linear thermal expansion: PET-OMAD, quasi-harmonic to first order, on a structure that the potential relaxed and DFT didn't, at 300 K", "heat capacity: PET-OMAD, quasi-harmonic to first order, at constant pressure, on a structure that the potential relaxed and DFT didn't, at 300 K", "mean linear thermal expansion: PET-OMAD, quasi-harmonic to first order, on a structure that the potential relaxed and DFT didn't"], "in_general": "The potential, not DFT, relaxes the crystal, whose phonons are calculated with it pulled and pushed. Grüneisen's relation gives the expansion, at the volume of 0 K. A potential's phonons can change erratically with strain. Which axis expands most is often wrong. The potential gives the forces and stresses. Our own scripts relax the crystal and take its compliance and force constants by finite differences, phonopy interpolates those, and the scripts sum over the modes.", "caveats": ["This first-order formula was chosen here over the full quasi-harmonic one because it matched measured expansions better, and this crystal may have been among those compared."]}, "values": {"mean_linear_thermal_expansion_at_300_K_by_a_learned_potential_in_10⁻⁶/K": 6.3, "mean_linear_thermal_expansion_from_300_to_1000_K_by_a_learned_potential_in_10⁻⁶/K": 7.8, "mean_Grüneisen_parameter_at_300_K_by_a_learned_potential": 1.36, "thermal_pressure_coefficient_at_300_K_by_a_learned_potential_in_MPa/K": 3.18, "Reuss_bulk_modulus_at_300_K_by_a_learned_potential_in_GPa": "167.0 (and 174.0 at 0 K without vibrations)", "heat_capacity_at_constant_pressure_at_300_K_by_a_learned_potential_in_J/(K·mol_of_atoms)": 18.9, "thermal_expansion_along_a_at_300_K_by_a_learned_potential_in_10⁻⁶/K": 6.3, "thermal_expansion_along_b_at_300_K_by_a_learned_potential_in_10⁻⁶/K": 6.3, "thermal_expansion_along_c_at_300_K_by_a_learned_potential_in_10⁻⁶/K": 6.3}, "structure": {"origin_choice": 2, "cell": {"a": 9.037}, "sites": [["Sn", "8a", 0.125, 0.125, 0.125], ["Sn", "16d", 0.5, 0.5, 0.5], ["N", "32e", 0.259, 0.259, 0.259]], "relaxed_in": "r²SCAN", "starting_structure": "a calculated one from the Materials Project"}, "notes_on_the_results": {"notes": ["Thermal expansion, quasi-harmonic to first order, in the learned potential PET-OMAD, which learned PBEsol. The potential itself relaxed the crystal, to 13.19 Å³ per atom, and every value here is for that structure, which DFT didn't relax. The phonons are on a dense mesh, with the crystal pulled and pushed a little. It leaves out electrons, spins, defects, melting and other changes of phase, and any anharmonicity beyond the modes' shift with strain.", "At 300 K the mean linear coefficient is 6.3 × 10⁻⁶/K. The mean coefficient is 2.2 at 100 K, 4.7 at 200 K, 7.1 at 400 K, 7.6 at 500 K, 8.1 at 700 K, 8.3 at 1000 K and 8.4 at 1300 K, and averages 7.8 from 300 to 1000 K. The modes and the stiffness are kept as at 0 K, so a real crystal's coefficient usually rises further when hot.", "At 300 K the coefficient is the mean Grüneisen parameter, 1.36, times the heat capacity, 2.34 J/(K cm³), over three times the bulk modulus, 169.0 GPa by Reuss's bound, all at the volume that zero-point motion gives at 0 K. The first two multiply to the thermal pressure coefficient, by which the pressure rises at fixed volume: 3.18 MPa/K.", "The lowest third of the modes, at 144 cm⁻¹ on average and with 94% of their kinetic energy on Sn, have a Grüneisen parameter of 1.22, and add 2.4 × 10⁻⁶/K to the mean coefficient. For the middle third (69% on N, and so perhaps on both sides of a gap in the spectrum) those are 1.37 and 2.1, and for the highest (588 cm⁻¹, 97% on N) 1.59 and 1.8.", "Zero-point motion changes the static crystal's volume by +0.73%, and warming to 300 K by a further +0.30%. That takes the bulk modulus from the static crystal's 174.0 GPa to 167.0. The heat capacity at 300 K is 18.7 J/(K·mol of atoms) at constant volume, and 18.9 at constant pressure."]}, "run_times": {"this_calculation": ["The learned potential PET-OMAD, relaxation (14 atoms): 8 s on 4 vCPUs (Intel Xeon).", "The learned potential PET-OMAD, relaxation, and quasi-harmonic phonons in supercells (14-atom unit cell): 55 s on 4 vCPUs (Intel Xeon).", "Together these used 4.2 vCPU-minutes."]}}